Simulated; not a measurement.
{"formula": "RbK2TbV2O8", "space_group": "P-3m1", "property": "orbital make-up of the electronic states", "method": {"name": "r²SCAN, with Löwdin's projections of the states", "program": "our DFT code", "known_error": "In our tests on 61 crystals, our DFT code and VASP agreed within 0.05 eV on a centre and 1 point on a share nine times in ten, but another choice of orbitals often changes a share by 10 to 60% of itself, and typically moves a centre by 0.1 eV, or by 0.3 for an early metal's d and 0.7 for a metal's p."}, "notes": ["Our DFT code projects the states on free atoms' orbitals, made orthogonal by Löwdin's method, and our own script averages over energy, so counts and shares are approximate.", "A shell's centre is the mean energy of the middle 80% of its filled states, over all its element's atoms, and its marks are the means around their 10% and 90% points. Its count includes its share of the bonds, so a formally empty shell has one too.", "What a shell has below the lowest energy that is counted, as in the 2s bands of N, O and F, is left out, so its count can be short.", "Energies are from the valence-band top, and states are counted down to −12 eV, or −17 for Rb 4p and K 3p. A shell may have gaps between its marks, so its centre is a mean and needn't be a level. Weight in a distant band can pull a mark far out, and the centre too.", "The shares of the highest filled and the lowest empty state are means over any states that are degenerate with them. Those within 0.3 eV can differ, since a flatter band nearby can outweigh that state.", "The rest of the states lies in shells that aren't named, such as most elements' outer s, or in no orbital, as between the atoms. Most metals' empty p shells aren't projected on, so their neighbours' counts and shares take in part of that weight.", "The d shell of Tb is wide enough to take in part of the neighbours' states, so its weight in the filled states can be too high.", "These states are calculated without spin–orbit coupling, which would split Rb 4p.", "The remaining notes are on the crystal's structure and ground state.", "Tb is calculated as trivalent, with its 4f electrons held in the core, so their moment and levels are left out. Its PAW file is pslibrary's, regenerated with an added f projector that was set by agreement with VASP.", "Tb's filled 4f level can really lie above the anions' bands, and narrow the gap greatly.", "The gap in r²SCAN is usually too narrow, unless a real 4f level lies inside it."], "structure": {"cell": {"a": 5.954, "c": 7.637}, "sites": [["Rb", "1a", 0, 0, 0], ["K", "2d", "1/3", "2/3", 0.3112], ["Tb", "1b", 0, 0, 0.5], ["V", "2d", "1/3", "2/3", 0.7561], ["O", "2d", "1/3", "2/3", 0.9719], ["O", "6i", 0.176, 0.824, 0.6759]], "relaxed_in": "r²SCAN", "starting_structure": "a measured one from the Crystallography Open Database"}, "values": {"filled_shells": {"Rb 4p": {"electrons_per_atom": 6.0, "centre_eV": -8.5, "lower_mark_eV": -8.5, "upper_mark_eV": -8.5}, "K 3p": {"electrons_per_atom": 6.0, "centre_eV": -11.48, "lower_mark_eV": -11.5, "upper_mark_eV": -11.4}, "Tb 5d": {"electrons_per_atom": 1.2, "centre_eV": -2.52, "lower_mark_eV": -3.6, "upper_mark_eV": -0.9}, "V 3d": {"electrons_per_atom": 3.0, "centre_eV": -2.72, "lower_mark_eV": -3.3, "upper_mark_eV": -2.1}, "O 2p": {"electrons_per_atom": 4.9, "centre_eV": -1.65, "lower_mark_eV": -3.1, "upper_mark_eV": -0.2}}, "shares_within_0.3_eV_of_the_valence_band_top_percent": {"O 2p": 98, "V 3d": 1, "the rest": 1}, "shares_within_0.3_eV_of_the_conduction_band_bottom_percent": {"V 3d": 65, "O 2p": 18, "Tb 5d": 13, "the rest": 4}, "shares_of_the_highest_filled_state_percent": {"O 2p": 99, "the rest": 1}, "shares_of_the_lowest_empty_state_percent": {"V 3d": 65, "Tb 5d": 17, "O 2p": 14, "the rest": 4}}, "ground_state": {"method": "r²SCAN", "program": "our DFT code", "energy_above_hull_meV_per_atom": 0, "magnetic_order_without_4f_moments": "none"}, "notes_on_the_results": {"notes": ["The highest energy at which Rb 4p holds most of the states is −8.47 eV, and the next band begins 5.00 eV above that. The highest energy at which K 3p holds most of the states is −11.42 eV, and the next band begins 2.90 eV above that."]}, "run_times": {"this_property": ["Our DFT code, r²SCAN single point with density of states (14 atoms, 100 k-points, 968-point k-mesh for the density of states): 14 s on 16 vCPUs (AMD EPYC)."]}}